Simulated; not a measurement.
{"formula": "CsTaB2O6", "space_group": "Pmn2_1", "property": "piezoelectric response", "method": {"name": "r²SCAN, from the Berry phases and stresses of strained cells, the Born charges and the vibrations at Γ, at 0 K", "program": "dft", "known_error": "In our tests of r²SCAN on three crystals like wurtzite, d₃₃ was 2 to 20% from the measured one, and a soft crystal's coefficients, or those whose electrons' and atoms' parts largely cancel, can be much further off."}, "notes": ["The coefficients are the independent ones of one domain, in Voigt's notation, with x along a and y in the plane of a and b. e is for a held strain, and d for a free crystal. Both change sign in the inverted crystal.", "The values leave out spin–orbit coupling.", "The remaining notes are on the crystal's structure and ground state.", "In a wide-gap oxide of Ti, V, Nb, Ta, Mo or W, the gap in r²SCAN is typically 0 to 15% below the measured edge of absorption, by our tests."], "caution": "Some of these results are doubtful; see the notes after them.", "values": {"largest_longitudinal_e_C_per_m2": 0.64, "largest_longitudinal_d_pC_per_N": null, "largest_shear_d_pC_per_N": null, "size_of_hydrostatic_d_pC_per_N": null, "largest_longitudinal_g_mV_m_per_N": 102, "largest_thickness_coupling_k2_percent": null, "largest_shear_thickness_coupling_k2_percent": null, "largest_clamped_film_e31f_C_per_m2": 1.05, "largest_harvesting_figure_GPa": 10.9, "e_C_per_m2": {"e15": 0.25, "e24": -0.21, "e31": 1.08, "e32": -0.09, "e33": 0.15}, "d_pC_per_N": null, "elastic_constants_GPa": {"C11": 181, "C12": 55.0, "C13": 54.8, "C22": 135, "C23": 51.5, "C33": 135, "C44": 5.4, "C55": 97.9, "C66": 10.2}}, "structure": {"cell": {"a": 7.606, "b": 3.91, "c": 9.834}, "sites": [["Cs", "2a", 0, -0.0164, 0], ["Ta", "2a", 0, 0.5592, 0.3852], ["B", "4b", 0.1626, 0.4938, 0.6741], ["O", "2a", 0, 0.0382, 0.3827], ["O", "2a", 0, 0.4806, 0.7402], ["O", "4b", 0.1756, 0.5334, 0.5378], ["O", "4b", 0.1914, 0.5368, 0.2517]], "relaxed_in": "r²SCAN", "starting_structure": "a measured one from the Crystallography Open Database"}, "ground_state": {"method": "r²SCAN", "program": "dft", "energy_above_hull_meV_per_atom": 0, "magnetic_order": "none"}, "notes_on_the_results": {"notes": ["Strain coefficients, for a free crystal, as calculated but too unsure to count: d₁₅ = 2.5, d₂₄ = −39.6, d₃₁ = 7.1, d₃₂ = −3.4 and d₃₃ = −0.5 pC/N.", "The longitudinal e is largest in size along (x, y, z) = (0.80, 0.00, 0.61), at +0.64 C/m². Of that, −0.16 comes from the electrons with the atoms held, and +0.80 from the atoms' shifts.", "The coupling k² of a plate's longitudinal thickness vibration is too unsure to count as a result, since a strain or a vibration is so soft that a small error in its stiffness would change it by more than a quarter. A shear thickness vibration's k² is too unsure to count as a result, since a small error in the forces would change it by more than a quarter.", "In a film that its substrate holds in the plane, the transverse coefficient e₃₁,f, which is the charge on its faces for a stretch in the plane, is up to 1.05 C/m² in size, with the film's normal along (x, y, z) = (0.00, 0.24, 0.97). With that normal, e₃₁,f is +1.05 C/m² for a stretch along (x, y, z) = (1.00, 0.00, 0.00), against +0.06 for one across that. Of the +1.05, −0.20 comes from the electrons with the atoms held, and +1.25 from the atoms' shifts. The harvesting figure e₃₁,f²/ε is up to 10.9 GPa, with the normal along (x, y, z) = (0.00, 0.15, 0.99), where e₃₁,f is 1.04 C/m² in size and the film's relative permittivity is 11.2.", "The strain coefficients d are too unsure to count one by one, since together they would change by more than a quarter with C₁₁, C₂₂, … C₆₆ each 1 GPa stiffer and the vibrations stiffer by their likely error. Most of that change comes from the elastic constants. So stiffened, the largest longitudinal d would be 12.2 pC/N and the largest shear coefficient would be 28.5 pC/N. A plate's largest voltage coefficient g is less sensitive, and is 102 mV m/N in size, with the field along (x, y, z) = (0.00, 0.75, 0.66). The hydrostatic coefficient is too unsure to count as a result, since a small error in the forces would change it by more than a quarter. The least principal strain coefficient for a field along the polar axis is too unsure to count as a result, since a small error in the forces would change it by more than a quarter.", "Those oversensitive figures came out as follows: the longitudinal k² 2.2%, the shear k² 4.3%, the largest longitudinal d 16.6 pC/N, the largest shear coefficient 39.6 pC/N, the hydrostatic coefficient 3.3 pC/N and the least principal strain coefficient −3.4 pC/N.", "The lowest vibration at Γ, at 14 cm⁻¹, is too near zero to tell whether the crystal would distort."]}, "run_times": {"this_property": ["r²SCAN DFPT Γ-point phonons, permittivity and Born charges with their ground state (20 atoms, 36 k-points, further k-points of its own for the field's response): 64 s on 16 vCPUs (AMD EPYC).", "r²SCAN single point with Berry-phase polarisation, 7 runs (20 atoms, 84 k-points): 23 to 29 s each on 4 vCPUs (AMD EPYC), summing to 3.1 min.", "Together these used 30 vCPU-minutes."]}}